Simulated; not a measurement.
{"series": "Permittivity and gap: a (110) superlattice of perovskite SrTiO₃ and CaTiO₃, stress-free", "what_changes": "the number of planes of each", "about": "These values are gathered from the members' own records, and the series may have further members that aren't given here. A pair of members is compared in the methods that have both. The methods disagree on it if two put it in opposite orders, each by more than any stated margin, and it's otherwise too close to tell if one is within that margin. Signs are counted likewise. A percentage is null where the mean size is within the margin. Agreement between methods doesn't show that they're right.", "quantities": [{"quantity": "1000 over the mean static permittivity", "methods_and_checks": [{"for": ["SrTiO₃ alone"], "about": "DFT in VASP at 0 K, in small ordered cells, from structures that the learned potential PET-MAD proposed. Each functional has its own relaxations. A ferroelectric cell's permittivity is that of one frozen domain. So a dopant or strain that makes it more polar can lower it here, and yet raise it at room temperature, by bringing the Curie point nearer. No such permittivity has a check against measurements. Of the checks against measurements that bear on such cells, r²SCAN+rVV10 passed 2 and missed 2, as the members' records say. Undoped SrTiO₃ is slightly ferroelectric here in r²SCAN+rVV10 and PBEsol, but not in the LDA, so a change that undoes this can raise its permittivity. The real crystal isn't polar even when cold, because of its ions' quantum motion, which is left out here."}, {"for": ["3 and 1", "1 and 1", "2 and 2", "1 and 3"], "about": "DFT in VASP at 0 K, in small ordered cells, from structures that the learned potential PET-MAD proposed. Each functional has its own relaxations. A ferroelectric cell's permittivity is that of one frozen domain. So a dopant or strain that makes it more polar can lower it here, and yet raise it at room temperature, by bringing the Curie point nearer. No such permittivity has a check against measurements. Of the checks against measurements that bear on such cells, r²SCAN+rVV10 passed 2 and missed 2, as the members' records say. None was of a superlattice. Undoped SrTiO₃ is slightly ferroelectric here in r²SCAN+rVV10 and PBEsol, but not in the LDA, so a change that undoes this can raise its permittivity. The real crystal isn't polar even when cold, because of its ions' quantum motion, which is left out here."}]}, {"quantity": "the gap, in eV", "methods_and_checks": [{"for": ["SrTiO₃ alone"], "about": "DFT in VASP at 0 K, in small ordered cells, from structures that the learned potential PET-MAD proposed. Each functional has its own relaxations, but for the hybrids and any G₀W₀, which are on the r²SCAN+rVV10 structures. Of the checks against measurements that bear on such cells, HSE06 passed 1 and missed none, as the members' records say."}, {"for": ["3 and 1", "1 and 1", "2 and 2", "1 and 3"], "about": "DFT in VASP at 0 K, in small ordered cells, from structures that the learned potential PET-MAD proposed. Each functional has its own relaxations, but for the hybrids and any G₀W₀, which are on the r²SCAN+rVV10 structures. Of the checks against measurements that bear on such cells, HSE06 passed 1 and missed none, as the members' records say. None was of a superlattice."}], "agreement": {"margin": 0.02, "all methods": {"on_each_pair's_order": {"agree": 8, "disagree": 1, "too_close_to_tell": 1}}, "LDA against r²SCAN+rVV10": {"on_each_pair's_order": {"agree": 9, "disagree": 0, "too_close_to_tell": 1}, "mean_difference": -0.376, "mean_absolute_difference_as_percent_of_the_mean_size": 14.6}, "HSE06 against r²SCAN+rVV10": {"on_each_pair's_order": {"agree": 9, "disagree": 0, "too_close_to_tell": 1}, "mean_difference": 1.14, "mean_absolute_difference_as_percent_of_the_mean_size": 44.3}, "dielectric-dependent hybrid against r²SCAN+rVV10": {"on_each_pair's_order": {"agree": 9, "disagree": 1}, "mean_difference": 1.09, "mean_absolute_difference_as_percent_of_the_mean_size": 42.4}}}, {"quantity": "1000 over the static permittivity normal to the layers", "methods_and_checks": ["DFT in VASP at 0 K, in small ordered cells, from structures that the learned potential PET-MAD proposed. Each functional has its own relaxations. A ferroelectric cell's permittivity is that of one frozen domain. So a dopant or strain that makes it more polar can lower it here, and yet raise it at room temperature, by bringing the Curie point nearer. No such permittivity has a check against measurements. Of the checks against measurements that bear on such cells, r²SCAN+rVV10 passed 2 and missed 2, as the members' records say. None was of a superlattice. Undoped SrTiO₃ is slightly ferroelectric here in r²SCAN+rVV10 and PBEsol, but not in the LDA, so a change that undoes this can raise its permittivity. The real crystal isn't polar even when cold, because of its ions' quantum motion, which is left out here."]}, {"quantity": "the permittivity between fields of ±1 MV/cm normal to the layers", "methods_and_checks": ["DFT in VASP at 0 K, in small ordered cells, from structures that the learned potential PET-MAD proposed. Each functional has its own relaxations. Of the checks against measurements that bear on such cells, r²SCAN+rVV10 passed none and missed 1, as the members' records say. None was of a superlattice."], "agreement": {"margin": 5.5, "all methods": {"on_each_pair's_order": {"agree": 5, "disagree": 1}}, "LDA against r²SCAN+rVV10": {"on_each_pair's_order": {"agree": 5, "disagree": 1}, "mean_difference": -32.0, "mean_absolute_difference_as_percent_of_the_mean_size": 17.5}}}]}